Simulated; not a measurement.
{"formula": "Ca2(SO4)2·H2O", "space_group": "C2", "property": "orbital make-up of the electronic states", "method": {"name": "r²SCAN, with Löwdin's projections of the states", "program": "our DFT code", "known_error": "In our tests on 61 crystals, our DFT code and VASP agreed within 0.05 eV on a centre and 1 point on a share nine times in ten, but another choice of orbitals often changes a share by 10 to 60% of itself, and typically moves a centre by 0.1 eV, or by 0.3 for an early metal's d and 0.7 for a metal's p."}, "notes": ["Our DFT code projects the states on free atoms' orbitals, made orthogonal by Löwdin's method, and our own script averages over energy, so counts and shares are approximate.", "A shell's centre is the mean energy of the middle 80% of its filled states, over all its element's atoms, and its marks are the means around their 10% and 90% points. Its count includes its share of the bonds, so a formally empty shell has one too.", "What a shell has below the lowest energy that is counted, as in the 2s bands of N, O and F, is left out, so its count can be short.", "Energies are from the valence-band top, and states are counted down to −12 eV. A shell may have gaps between its marks, so its centre is a mean and needn't be a level. Weight in a distant band can pull a mark far out, and the centre too.", "The shares of the highest filled and the lowest empty state are means over any states that are degenerate with them. Those within 0.3 eV can differ, since a flatter band nearby can outweigh that state.", "The empty d shell of Ca is projected on for the shares, and not for the counts.", "The d shell of Ca is wide enough to take in part of the neighbours' states, so its weight in the filled states can be too high.", "The remaining notes are on the crystal's structure and ground state.", "The gap in r²SCAN is typically 20 to 30% too narrow, by our tests."], "caution": "Some of these results are doubtful; see the notes after them.", "structure": {"cell": {"a": 17.414, "b": 6.92, "c": 12.015, "beta": 133.45}, "sites": [["Ca", "2a", 0, 0, 0], ["Ca", "2b", 0, 0.5064, 0.5], ["Ca", "4c", 0.1623, 0.1624, 0.4455], ["Ca", "4c", 0.1644, 0.7091, 0.9285], ["H", "4c", 0.0285, 0.4258, 0.085], ["H", "4c", 0.1753, 0.0158, 0.7008], ["H", "4c", 0.2363, 0.8765, 0.6838], ["S", "4c", 0.0795, 0.6703, 0.3047], ["S", "4c", 0.0862, 0.1908, 0.8098], ["S", "4c", 0.2472, 0.5054, 0.7465], ["O", "2a", 0, 0.3419, 0], ["O", "4c", 0.0128, 0.1099, 0.8198], ["O", "4c", 0.0089, 0.7161, 0.139], ["O", "4c", 0.0113, 0.6754, 0.3375], ["O", "4c", 0.0219, 0.2452, 0.6484], ["O", "4c", 0.128, 0.4794, 0.3361], ["O", "4c", 0.1475, 0.3554, 0.9151], ["O", "4c", 0.1924, -0.009, 0.6408], ["O", "4c", 0.1658, 0.0406, 0.8569], ["O", "4c", 0.1653, 0.8145, 0.4003], ["O", "4c", 0.1704, 0.3894, 0.6066], ["O", "4c", 0.1876, 0.1273, 0.2629], ["O", "4c", 0.179, 0.8811, 0.116], ["O", "4c", 0.1835, 0.6282, 0.7586]], "relaxed_in": "r²SCAN", "starting_structure": "a measured one from the Crystallography Open Database"}, "values": {"filled_shells": {"H 1s": {"electrons_per_atom": 0.3, "centre_eV": -6.23, "lower_mark_eV": -6.9, "upper_mark_eV": -3.5}, "S 3p": {"electrons_per_atom": 1.2, "centre_eV": -5.93, "lower_mark_eV": -6.4, "upper_mark_eV": -4.2}, "O 2p": {"electrons_per_atom": 5.0, "centre_eV": -2.68, "lower_mark_eV": -6.5, "upper_mark_eV": -0.3}}, "shares_within_0.3_eV_of_the_valence_band_top_percent": {"O 2p": 98, "Ca 3d": 1, "the rest": 1}, "shares_within_0.3_eV_of_the_conduction_band_bottom_percent": {"Ca 3d": 9, "H 1s": 8, "O 2p": 4, "the rest": 78}, "shares_of_the_highest_filled_state_percent": {"O 2p": 98, "Ca 3d": 1, "the rest": 1}, "shares_of_the_lowest_empty_state_percent": {"H 1s": 8, "Ca 3d": 7, "O 2p": 3, "the rest": 83}}, "ground_state": {"method": "r²SCAN", "program": "our DFT code", "energy_above_hull_meV_per_atom": 9, "magnetic_order": "none"}, "notes_on_the_results": {"notes": ["The rest of the states lies in shells that aren't named, such as most elements' outer s, or in no orbital, as between the atoms. At the conduction-band bottom it is so large that the named shells are a poor description. Most metals' empty p shells aren't projected on, so their neighbours' counts and shares take in part of that weight.", "The remaining notes are on the crystal's structure and ground state.", "The crystal's relaxation moved far from the starting structure."]}, "run_times": {"this_property": ["Our DFT code, r²SCAN single point with density of states, 2 runs (45 atoms, 4×4×4 k-mesh, 9×9×9 k-mesh for the density of states): 5.0 to 6.1 min each on 16 vCPUs (AMD EPYC).", "Of these, the runs added for the analysis of the shells (methods run: r²SCAN) used 81 vCPU-minutes.", "Of these, the runs added for the analysis of the band edges (methods run: r²SCAN) used 97 vCPU-minutes.", "A calculation may also rest on runs that weren't added for it."]}}